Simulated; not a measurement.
{"formula": "Ga2TeSe2", "space_group": "I4_1md", "property": "point defect", "of": {"defect": "N on Te's site"}, "method": {"name": "HSE06 supercell at one k-point, with the atoms held where r²SCAN+rVV10 left them after a search in PBEsol, and corrected for its size", "program": "VASP 6.6.1, with our DFT code for the band gap and the permittivities, and pydefect 0.10.1 for the correction", "known_error": "Only two deep acceptors' levels were checked, which were 0.06 and 0.13 eV deeper than measured."}, "notes": ["Charges from +1 to −1 were calculated, in a supercell of 50 atoms whose images lie 10.7 Å apart. There, at one mean-value k-point, away from Γ, VASP relaxed eight defect structures with PBEsol, and then, with r²SCAN+rVV10, the best at each charge that the defect held. A relaxation stops, often at its first step in the second functional, once it is predicted to gain under 4 meV more in the first or 8 meV in the second, and that gain is counted. One that runs out of steps may have up to 50 meV left. The size correction (after Kumagai and Oba) uses a static permittivity of 7.8 to 9.5 by axis.", "Only the nearest neighbours are listed, so longer bonds may be left out.", "The remaining notes are on the crystal's structure and ground state.", "The gap in r²SCAN+rVV10 is typically 20 to 30% too narrow, by our tests.", "With spin–orbit coupling a gap in r²SCAN+rVV10 is usually too narrow, so it needn't be nearer the real one than the gap without."], "caution": "Some of these results are doubtful; see the notes after them.", "structure": {"cell": {"a": 7.279, "c": 10.672}, "sites": [["Ga", "8b", 0, 0.2252, 0], ["Te", "4a", 0, 0, 0.5994], ["Se", "8b", 0, 0.2497, 0.2256]], "relaxed_in": "r²SCAN+rVV10", "starting_structure": "a calculated one from the Materials Project"}, "values": {"host_band_gap_eV": 2.52, "stable_charges": [0, -1], "transition_levels": [{"charges": "0/-1", "above_valence_band_eV": 0.97, "below_conduction_band_eV": 1.56}]}, "ground_state": {"method": "r²SCAN+rVV10", "program": "our DFT code", "energy_above_hull_meV_per_atom": 0, "magnetic_order": "none"}, "notes_on_the_results": {"notes": ["VASP then ran HSE06 on two of the defect's structures and on the perfect cell, with the atoms held. Those are the states that were stable in r²SCAN or might become so, and the hybrid hasn't tested any other charge. The valence-band top is the perfect cell's highest level, moved by r²SCAN's step from its k-point to the true top, and the gap of 2.5 eV is HSE06's by our DFT code. These values leave out spin–orbit coupling, which narrows the ground state's gap by 0.17 eV.", "As the Fermi level rises through the gap, the defect's charge goes from 0 to −1. (0/−1) lies 0.97 eV above the valence-band top and 1.56 eV below the conduction-band bottom. No positive state was found to be stable in the gap.", "Counting from the valence-band top, the study from r²SCAN+rVV10's energies, in the same gap, has (0/−1) at 0.84 eV.", "At a charge of −1, it has 2 Ga at 1.82 Å, where Te had 2 Ga at 2.57 Å, and lies 0.7 Å off the site. At a charge of 0, with one unpaired electron and 83% of the atoms' spin on one N, it has 2 Ga at 1.89 Å, where Te had 2 Ga at 2.57 Å, and lies 0.8 Å off the site.", "HSE06 often makes so wide a gap too narrow, by a few tenths of an eV or, in the widest, by over 2 eV, so levels may lie further from one edge or both than is given, and one just inside the true gap may be missed."]}, "run_times": {"this_property": ["Our DFT code, r²SCAN single point, 2 runs (10 atoms): 11 s (75 k-points) and 16 s (5×5×5 k-mesh) on 4 vCPUs (Intel Xeon 6975P-C).", "Our DFT code, r²SCAN single point with band energies, 3 runs (10 atoms, 75 k-points): from 13 s (bands at 4 k-points) to 23 s (bands at 43 k-points) on 4 vCPUs, summing to 56 s.", "Our DFT code, HSE06 single point with band energies (10 atoms, 75 k-points, bands at 1 k-point): 83 s on 16 vCPUs (AMD EPYC).", "Our DFT code, r²SCAN DFPT Γ-point phonons, permittivity and Born charges with their ground state (10 atoms, 75 k-points, further k-points of its own for the field's response): 49 s on 16 vCPUs (AMD EPYC).", "pydefect, finite-size charge corrections, 9 runs: 2 to 3 s each on 4 vCPUs (AMD EPYC), summing to 24 s.", "Its runs, timed or not, include those on the perfect crystal, and the semilocal search for the defect's structures."]}}